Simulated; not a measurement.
{"series": "H replaced by I, on 4H-SiC(0001), with one H on each top Si atom", "what_changes": "the coverage", "about": "These values are gathered from the members' own records, and the series may have further members that aren't given here. A pair of members is compared in the methods that have both. The methods disagree on it if two put it in opposite orders, each by more than any stated margin, and it's otherwise too close to tell if one is within that margin. Signs are counted likewise. A percentage is null where the mean size is within the margin. Agreement between methods doesn't show that they're right.", "quantities": [{"quantity": "the mean energy of H(surface) + HI(g) → I(surface) + H₂(g), in eV", "methods_and_checks": ["r²SCAN+rVV10, on the lowest structures that a search on learned potentials and DFT's relaxations found. A mean or a change counts from the starting surface. RPBE, rev-vdW-DF2 and HSE06 are single points on the r²SCAN+rVV10 structures and lattice, and of those only rev-vdW-DF2 has dispersion. The cell keeps the untreated lattice, so a modified layer can be strained. Energies have no zero-point, thermal or spin–orbit terms, and none is a barrier. Against measurements, r²SCAN+rVV10 overbound atoms on metals by a mean 12% of their bonds (28% for halogens), where RPBE erred by 5%, and its shifts of levels were off by 38%. Both missed our marks. No binding energy was checked on a semiconductor."], "members": [{"member": "1.0 per nm², or 1/12 for each (1×1) cell of the unreconstructed face", "note": "The added atoms lie on the surface, and break none of its back bonds.", "r²SCAN+rVV10": -0.84, "RPBE": -0.4, "rev-vdW-DF2": -0.81, "HSE06": -0.55}, {"member": "3.1 per nm², or 1/4 for each (1×1) cell of the unreconstructed face", "note": "The added atoms lie on the surface, and break none of its back bonds.", "r²SCAN+rVV10": -0.85, "RPBE": -0.38, "rev-vdW-DF2": -0.82, "HSE06": -0.54}, {"member": "6.1 per nm², or 1/2 for each (1×1) cell of the unreconstructed face", "note": "The added atoms lie on the surface, and break none of its back bonds.", "r²SCAN+rVV10": -0.43, "RPBE": 0.08, "rev-vdW-DF2": -0.43, "HSE06": -0.12}, {"member": "9.2 per nm², or 3/4 for each (1×1) cell of the unreconstructed face", "note": "Back bonds broken in the cell, besides those of the atoms that were exchanged: 3. Added atoms that lie beneath a neighbour: 1. Atoms other than H, N, O, S and halogens that lie over 1.2 Å from the starting places that they best match: 1 Si (up to 7.1 Å; 1 lifted by over 1.5 Å, and at most 4.4). DFT also reached a lower structure, which doesn't count, as I had come off it. The lowest that doesn't count lies 0.99 eV a cell below this one (55% of the first reaction's size).", "r²SCAN+rVV10": 0.2, "RPBE": 0.52, "rev-vdW-DF2": 0.15, "HSE06": 0.51}, {"member": "12.2 per nm², or 1 for each (1×1) cell of the unreconstructed face", "note": "Back bonds broken in the cell, besides those of the atoms that were exchanged: 6. Added atoms that lie beneath a neighbour: 0. Atoms other than H, N, O, S and halogens that lie over 1.2 Å from the starting places that they best match: 2 Si (up to 5.7 Å; 2 lifted by over 1.5 Å, and at most 5.0). New bonds among the surface's own atoms: 2 Si–Si. Of the added I, 2 pairs lie only 3.19 to 3.28 Å apart, against 2.67 in I₂(g). That is beyond our limit for a bond, and they may be partly bonded or only crowded.", "r²SCAN+rVV10": 0.73, "RPBE": 1.08, "rev-vdW-DF2": 0.66, "HSE06": 1.05}], "agreement": {"margin": 0.03, "all methods": {"on_each_member's_sign": {"agree": 4, "disagree": 1}, "on_each_pair's_order": {"agree": 9, "disagree": 0, "too_close_to_tell": 1}}, "RPBE against r²SCAN+rVV10": {"on_each_member's_sign": {"agree": 4, "disagree": 1}, "on_each_pair's_order": {"agree": 9, "disagree": 0, "too_close_to_tell": 1}, "mean_difference": 0.418, "mean_absolute_difference_as_percent_of_the_mean_size": 68.5, "mean_absolute_difference_in_changes_between_members_as_percent_of_their_mean_size": 11.9}, "rev-vdW-DF2 against r²SCAN+rVV10": {"on_each_member's_sign": {"agree": 5, "disagree": 0}, "on_each_pair's_order": {"agree": 9, "disagree": 0, "too_close_to_tell": 1}, "mean_difference": -0.012, "mean_absolute_difference_as_percent_of_the_mean_size": 5.9, "mean_absolute_difference_in_changes_between_members_as_percent_of_their_mean_size": 6.7}, "HSE06 against r²SCAN+rVV10": {"on_each_member's_sign": {"agree": 5, "disagree": 0}, "on_each_pair's_order": {"agree": 9, "disagree": 0, "too_close_to_tell": 1}, "mean_difference": 0.308, "mean_absolute_difference_as_percent_of_the_mean_size": 50.5, "mean_absolute_difference_in_changes_between_members_as_percent_of_their_mean_size": 1.4}}}, {"quantity": "the rise of the vacuum level over the slab's inside, in eV", "methods_and_checks": [{"for": ["1.0 per nm², or 1/12 for each (1×1) cell of the unreconstructed face", "3.1 per nm², or 1/4 for each (1×1) cell of the unreconstructed face", "6.1 per nm², or 1/2 for each (1×1) cell of the unreconstructed face"], "about": "r²SCAN+rVV10, on the lowest structures that a search on learned potentials and DFT's relaxations found. A mean or a change counts from the starting surface. RPBE, rev-vdW-DF2 and HSE06 are single points on the r²SCAN+rVV10 structures and lattice, and of those only rev-vdW-DF2 has dispersion. The cell keeps the untreated lattice, so a modified layer can be strained. Energies have no zero-point, thermal or spin–orbit terms, and none is a barrier. Against measurements, r²SCAN+rVV10 overbound atoms on metals by a mean 12% of their bonds (28% for halogens), where RPBE erred by 5%, and its shifts of levels were off by 38%. Both missed our marks. No binding energy was checked on a semiconductor."}, {"for": ["9.2 per nm², or 3/4 for each (1×1) cell of the unreconstructed face", "12.2 per nm², or 1 for each (1×1) cell of the unreconstructed face"], "about": "r²SCAN+rVV10, on the lowest structures that a search on learned potentials and DFT's relaxations found. A mean or a change counts from the starting surface. RPBE, rev-vdW-DF2 and HSE06 are single points on the r²SCAN+rVV10 structures and lattice, and of those only rev-vdW-DF2 has dispersion. The cell keeps the untreated lattice, so a modified layer can be strained. Energies have no zero-point, thermal or spin–orbit terms, and none is a barrier. Against measurements, r²SCAN+rVV10 overbound atoms on metals by a mean 12% of their bonds (28% for halogens), where RPBE erred by 5%, and its shifts of levels were off by 38%. Both missed our marks. No binding energy was checked on a semiconductor. A rebuilt layer's shift of levels depends on the structure that its search ended in, which all the methods share. In 76 such layers a second search moved it by a mean 22% (0.24 eV) in r²SCAN+rVV10, and by up to 2 eV, with a change of sign. It moved 78 plain overlayers' shifts by a mean 4%, and seven of those by 0.05 to 0.5 eV."}], "members": [{"member": "1.0 per nm², or 1/12 for each (1×1) cell of the unreconstructed face", "r²SCAN+rVV10": 0.13, "RPBE": 0.11, "rev-vdW-DF2": 0.11, "HSE06": 0.15}, {"member": "3.1 per nm², or 1/4 for each (1×1) cell of the unreconstructed face", "r²SCAN+rVV10": 0.28, "RPBE": 0.23, "rev-vdW-DF2": 0.22, "HSE06": 0.31}, {"member": "6.1 per nm², or 1/2 for each (1×1) cell of the unreconstructed face", "r²SCAN+rVV10": 0.28, "RPBE": 0.18, "rev-vdW-DF2": 0.2, "HSE06": 0.32}, {"member": "9.2 per nm², or 3/4 for each (1×1) cell of the unreconstructed face", "r²SCAN+rVV10": 0.76, "RPBE": 0.68, "rev-vdW-DF2": 0.68, "HSE06": 0.89}, {"member": "12.2 per nm², or 1 for each (1×1) cell of the unreconstructed face", "r²SCAN+rVV10": 0.87, "RPBE": 0.77, "rev-vdW-DF2": 0.77, "HSE06": 0.95}], "agreement": {"margin": 0.03, "all methods": {"on_each_member's_sign": {"agree": 5, "disagree": 0}, "on_each_pair's_order": {"agree": 9, "disagree": 0, "too_close_to_tell": 1}}, "RPBE against r²SCAN+rVV10": {"on_each_member's_sign": {"agree": 5, "disagree": 0}, "on_each_pair's_order": {"agree": 9, "disagree": 0, "too_close_to_tell": 1}, "mean_difference": -0.07, "mean_absolute_difference_as_percent_of_the_mean_size": 15.1, "mean_absolute_difference_in_changes_between_members_as_percent_of_their_mean_size": 10.7}, "rev-vdW-DF2 against r²SCAN+rVV10": {"on_each_member's_sign": {"agree": 5, "disagree": 0}, "on_each_pair's_order": {"agree": 9, "disagree": 0, "too_close_to_tell": 1}, "mean_difference": -0.068, "mean_absolute_difference_as_percent_of_the_mean_size": 14.7, "mean_absolute_difference_in_changes_between_members_as_percent_of_their_mean_size": 9.2}, "HSE06 against r²SCAN+rVV10": {"on_each_member's_sign": {"agree": 5, "disagree": 0}, "on_each_pair's_order": {"agree": 9, "disagree": 0, "too_close_to_tell": 1}, "mean_difference": 0.06, "mean_absolute_difference_as_percent_of_the_mean_size": 12.9, "mean_absolute_difference_in_changes_between_members_as_percent_of_their_mean_size": 13.8}}}, {"quantity": "the energy to take off SiI(g), in eV", "methods_and_checks": ["r²SCAN+rVV10. Each value is one local removal from the lowest structure that a search found, with ligands from within 5 Å. What stays behind was only relaxed, so a value is an upper bound, and can jump by several eV between members with the atom that was within reach and how well its hole heals. All the methods share those structures, so their agreement doesn't make such a jump a trend in etching. None has been checked against a measurement. RPBE, rev-vdW-DF2 and HSE06 are single points on the r²SCAN+rVV10 structures and lattice, and of those only rev-vdW-DF2 has dispersion. The cell keeps the untreated lattice, so a modified layer can be strained. Energies have no zero-point, thermal or spin–orbit terms, and none is a barrier."], "members": [{"member": "1.0 per nm², or 1/12 for each (1×1) cell of the unreconstructed face", "note": "Bonds cut: 3 C–Si, 1 Si–H and 1 Si–I. It had none of its 1 ligand, and took 1 from other atoms.", "r²SCAN+rVV10": 8.28, "RPBE": 6.83, "rev-vdW-DF2": 7.94, "HSE06": 7.88}, {"member": "3.1 per nm², or 1/4 for each (1×1) cell of the unreconstructed face", "note": "Bonds cut: 3 C–Si, 1 Si–H and 1 Si–I. It had none of its 1 ligand, and took 1 from other atoms.", "r²SCAN+rVV10": 8.22, "RPBE": 6.64, "rev-vdW-DF2": 7.87, "HSE06": 7.75}, {"member": "6.1 per nm², or 1/2 for each (1×1) cell of the unreconstructed face", "note": "Bonds cut: 3 C–Si, 1 Si–H and 1 Si–I. It had none of its 1 ligand, and took 1 from other atoms.", "r²SCAN+rVV10": 6.74, "RPBE": 5.01, "rev-vdW-DF2": 6.46, "HSE06": 6.3}], "agreement": {"margin": 0.03, "all methods": {"on_each_member's_sign": {"agree": 3, "disagree": 0}, "on_each_pair's_order": {"agree": 3, "disagree": 0}}, "RPBE against r²SCAN+rVV10": {"on_each_member's_sign": {"agree": 3, "disagree": 0}, "on_each_pair's_order": {"agree": 3, "disagree": 0}, "mean_difference": -1.59, "mean_absolute_difference_as_percent_of_the_mean_size": 20.5, "mean_absolute_difference_in_changes_between_members_as_percent_of_their_mean_size": 18.2}, "rev-vdW-DF2 against r²SCAN+rVV10": {"on_each_member's_sign": {"agree": 3, "disagree": 0}, "on_each_pair's_order": {"agree": 3, "disagree": 0}, "mean_difference": -0.323, "mean_absolute_difference_as_percent_of_the_mean_size": 4.2, "mean_absolute_difference_in_changes_between_members_as_percent_of_their_mean_size": 4.5}, "HSE06 against r²SCAN+rVV10": {"on_each_member's_sign": {"agree": 3, "disagree": 0}, "on_each_pair's_order": {"agree": 3, "disagree": 0}, "mean_difference": -0.437, "mean_absolute_difference_as_percent_of_the_mean_size": 5.6, "mean_absolute_difference_in_changes_between_members_as_percent_of_their_mean_size": 4.5}}}, {"quantity": "the mean energy of H(surface) + HI(g) → I(surface) + H₂(g), with the RPA, in eV", "methods_and_checks": ["r²SCAN+rVV10, as for the other mean energy. The RPA is exact exchange and the random-phase approximation's correlation on PBEsol's orbitals, in the DFT code, as single points without spin on the r²SCAN+rVV10 structures, and rSE adds renormalised single excitations. The slabs have one shifted k-point, or 2×2 where that needed a large correction, and 10 Å or more of vacuum, and the response a cutoff of 200 eV, with the DFT code's own corrections for the mesh and that cutoff. A 2×2 mesh moved three such energies by at most 2%, and six with large corrections by 1 to 22% (about 0.02 eV at most). 400 eV moved three on Si(100) by about 1%. These values haven't been checked against measurements."], "members": [{"member": "1.0 per nm², or 1/12 for each (1×1) cell of the unreconstructed face", "r²SCAN+rVV10": -0.84, "RPA": -0.82, "RPA+rSE": -0.88}, {"member": "3.1 per nm², or 1/4 for each (1×1) cell of the unreconstructed face", "r²SCAN+rVV10": -0.85, "RPA": -0.83, "RPA+rSE": -0.89}, {"member": "6.1 per nm², or 1/2 for each (1×1) cell of the unreconstructed face", "r²SCAN+rVV10": -0.43, "RPA": -0.44, "RPA+rSE": -0.52}, {"member": "9.2 per nm², or 3/4 for each (1×1) cell of the unreconstructed face", "r²SCAN+rVV10": 0.2, "RPA": 0.25, "RPA+rSE": 0.18}, {"member": "12.2 per nm², or 1 for each (1×1) cell of the unreconstructed face", "r²SCAN+rVV10": 0.73, "RPA": 0.77, "RPA+rSE": 0.65}], "agreement": {"margin": 0.03, "all methods": {"on_each_member's_sign": {"agree": 5, "disagree": 0}, "on_each_pair's_order": {"agree": 9, "disagree": 0, "too_close_to_tell": 1}}, "RPA against r²SCAN+rVV10": {"on_each_member's_sign": {"agree": 5, "disagree": 0}, "on_each_pair's_order": {"agree": 9, "disagree": 0, "too_close_to_tell": 1}, "mean_difference": 0.024, "mean_absolute_difference_as_percent_of_the_mean_size": 4.6, "mean_absolute_difference_in_changes_between_members_as_percent_of_their_mean_size": 3.3}, "RPA+rSE against r²SCAN+rVV10": {"on_each_member's_sign": {"agree": 5, "disagree": 0}, "on_each_pair's_order": {"agree": 9, "disagree": 0, "too_close_to_tell": 1}, "mean_difference": -0.054, "mean_absolute_difference_as_percent_of_the_mean_size": 8.9, "mean_absolute_difference_in_changes_between_members_as_percent_of_their_mean_size": 4.3}}}, {"quantity": "the energy to take off SiI₄(g), in eV", "methods_and_checks": ["r²SCAN+rVV10. Each value is one local removal from the lowest structure that a search found, with ligands from within 5 Å. What stays behind was only relaxed, so a value is an upper bound, and can jump by several eV between members with the atom that was within reach and how well its hole heals. All the methods share those structures, so their agreement doesn't make such a jump a trend in etching. None has been checked against a measurement. RPBE, rev-vdW-DF2 and HSE06 are single points on the r²SCAN+rVV10 structures and lattice, and of those only rev-vdW-DF2 has dispersion. The cell keeps the untreated lattice, so a modified layer can be strained. Energies have no zero-point, thermal or spin–orbit terms, and none is a barrier."], "members": [{"member": "6.1 per nm², or 1/2 for each (1×1) cell of the unreconstructed face", "note": "Bonds cut: 3 C–Si, 1 Si–H and 4 Si–I. It had none of its 4 ligands, and took 4 from other atoms.", "r²SCAN+rVV10": 7.44, "RPBE": 4.37, "rev-vdW-DF2": 7.29, "HSE06": 6.29}, {"member": "9.2 per nm², or 3/4 for each (1×1) cell of the unreconstructed face", "note": "Bonds cut: 2 Si–I. It had 4 of its 4 ligands already.", "r²SCAN+rVV10": 0.98, "RPBE": -0.38, "rev-vdW-DF2": 1.3, "HSE06": -0.01}, {"member": "12.2 per nm², or 1 for each (1×1) cell of the unreconstructed face", "note": "Bonds cut: 1 Si–Si. It had 4 of its 4 ligands already.", "r²SCAN+rVV10": 0.0, "RPBE": -1.45, "rev-vdW-DF2": -0.01, "HSE06": -1.01}], "agreement": {"margin": 0.03, "all methods": {"on_each_member's_sign": {"agree": 1, "disagree": 1, "too_close_to_tell": 1}, "on_each_pair's_order": {"agree": 3, "disagree": 0}}, "RPBE against r²SCAN+rVV10": {"on_each_member's_sign": {"agree": 1, "disagree": 1, "too_close_to_tell": 1}, "on_each_pair's_order": {"agree": 3, "disagree": 0}, "mean_difference": -1.96, "mean_absolute_difference_as_percent_of_the_mean_size": 69.8, "mean_absolute_difference_in_changes_between_members_as_percent_of_their_mean_size": 23.0}, "rev-vdW-DF2 against r²SCAN+rVV10": {"on_each_member's_sign": {"agree": 2, "disagree": 0, "too_close_to_tell": 1}, "on_each_pair's_order": {"agree": 3, "disagree": 0}, "mean_difference": 0.0533, "mean_absolute_difference_as_percent_of_the_mean_size": 5.7, "mean_absolute_difference_in_changes_between_members_as_percent_of_their_mean_size": 6.3}, "HSE06 against r²SCAN+rVV10": {"on_each_member's_sign": {"agree": 1, "disagree": 0, "too_close_to_tell": 2}, "on_each_pair's_order": {"agree": 3, "disagree": 0}, "mean_difference": -1.05, "mean_absolute_difference_as_percent_of_the_mean_size": 37.4, "mean_absolute_difference_in_changes_between_members_as_percent_of_their_mean_size": 2.2}}}, {"quantity": "the energy to take off CI₄(g), in eV", "methods_and_checks": ["r²SCAN+rVV10. Each value is one local removal from the lowest structure that a search found, with ligands from within 5 Å. What stays behind was only relaxed, so a value is an upper bound, and can jump by several eV between members with the atom that was within reach and how well its hole heals. All the methods share those structures, so their agreement doesn't make such a jump a trend in etching. None has been checked against a measurement. RPBE, rev-vdW-DF2 and HSE06 are single points on the r²SCAN+rVV10 structures and lattice, and of those only rev-vdW-DF2 has dispersion. The cell keeps the untreated lattice, so a modified layer can be strained. Energies have no zero-point, thermal or spin–orbit terms, and none is a barrier."], "members": [{"member": "6.1 per nm², or 1/2 for each (1×1) cell of the unreconstructed face", "note": "Bonds cut: 4 C–Si and 4 Si–I. It had none of its 4 ligands, and took 4 from other atoms.", "r²SCAN+rVV10": 12.61, "RPBE": 8.99, "rev-vdW-DF2": 11.71, "HSE06": 11.49}, {"member": "9.2 per nm², or 3/4 for each (1×1) cell of the unreconstructed face", "note": "Bonds cut: 3 C–Si and 4 Si–I. It had none of its 4 ligands, and took 4 from other atoms.", "r²SCAN+rVV10": 7.0, "RPBE": 4.58, "rev-vdW-DF2": 6.42, "HSE06": 5.89}, {"member": "12.2 per nm², or 1 for each (1×1) cell of the unreconstructed face", "note": "Bonds cut: 3 C–Si, 4 Si–I and 1 C–I. It had 1 of its 4 ligands, and took 3 from other atoms.", "r²SCAN+rVV10": 4.29, "RPBE": 1.05, "rev-vdW-DF2": 3.92, "HSE06": 2.95}], "agreement": {"margin": 0.03, "all methods": {"on_each_member's_sign": {"agree": 3, "disagree": 0}, "on_each_pair's_order": {"agree": 3, "disagree": 0}}, "RPBE against r²SCAN+rVV10": {"on_each_member's_sign": {"agree": 3, "disagree": 0}, "on_each_pair's_order": {"agree": 3, "disagree": 0}, "mean_difference": -3.09, "mean_absolute_difference_as_percent_of_the_mean_size": 38.8, "mean_absolute_difference_in_changes_between_members_as_percent_of_their_mean_size": 14.4}, "rev-vdW-DF2 against r²SCAN+rVV10": {"on_each_member's_sign": {"agree": 3, "disagree": 0}, "on_each_pair's_order": {"agree": 3, "disagree": 0}, "mean_difference": -0.617, "mean_absolute_difference_as_percent_of_the_mean_size": 7.7, "mean_absolute_difference_in_changes_between_members_as_percent_of_their_mean_size": 6.4}, "HSE06 against r²SCAN+rVV10": {"on_each_member's_sign": {"agree": 3, "disagree": 0}, "on_each_pair's_order": {"agree": 3, "disagree": 0}, "mean_difference": -1.19, "mean_absolute_difference_as_percent_of_the_mean_size": 14.9, "mean_absolute_difference_in_changes_between_members_as_percent_of_their_mean_size": 2.8}}}]}